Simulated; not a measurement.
{"formula": "Ba3Pd2Sb3", "space_group": "Cmcm", "property": "electric field gradients and quadrupole couplings", "method": {"name": "r²SCAN+rVV10", "program": "our DFT code", "known_error": "In our tests on 74 crystals, 83 quadrupole couplings of various elements lay typically 10% from the measured ones, and within 25% four times in five, though small ones can be far off."}, "notes": ["The gradients are for atoms at rest. Vzz is the tensor's principal value of largest size. A coupling is the size of eQVzz/h, for the isotope's tabulated quadrupole moment Q (Stone, IAEA, INDC(NDS)-0833, 2021). A site's number counts its element's sites in the structure's order.", "Spin–orbit coupling is left out, which can move the gradients at and beside Sb. In our tests it moved some heavy elements' by next to nothing, and Bi's in Bi₂Se₃ by over half.", "The gradient at Pd is what is left of large parts that cancel. In our repeats of gradients over 0.3 × 10²¹ V/m² that passed our other checks, our DFT code's and VASP's sizes differed by over a quarter at 3 of 36 sites of Pd and 12 of 55 of Pt."], "caution": "Some of these results are doubtful; see the notes after them.", "values": {"sites": {"Ba1": {"Vzz_1e21_V_per_m2": 7.53, "asymmetry": 1.0, "isotope": "137Ba", "quadrupole_coupling_size_MHz": 42.9, "highest_NQR_line_MHz": 24.8}, "Ba2": {"Vzz_1e21_V_per_m2": -5.14, "asymmetry": 0.28, "isotope": "137Ba", "quadrupole_coupling_size_MHz": 29.3, "highest_NQR_line_MHz": 14.9}, "Pd": {"Vzz_1e21_V_per_m2": 10.6, "asymmetry": 0.63, "isotope": "105Pd", "quadrupole_coupling_size_MHz": 170, "highest_NQR_line_MHz": 47.8}, "Sb1": {"Vzz_1e21_V_per_m2": -10.1, "asymmetry": 0.33, "Vzz_axis": "along b", "isotope": "121Sb", "quadrupole_coupling_size_MHz": 133, "highest_NQR_line_MHz": 39.1}, "Sb2": {"Vzz_1e21_V_per_m2": 30.4, "asymmetry": 0.89, "Vzz_axis": "towards a neighbouring Sb", "isotope": "121Sb", "quadrupole_coupling_size_MHz": 400, "highest_NQR_line_MHz": 108}}}, "structure": {"cell": {"a": 4.579, "b": 12.463, "c": 17.661}, "sites": [["Ba", "4c", 0, 0.062, 0.25], ["Ba", "8f", 0, 0.3551, 0.0942], ["Pd", "8f", 0, 0.3545, 0.6248], ["Sb", "4c", 0, 0.7735, 0.25], ["Sb", "8f", 0, 0.0826, 0.0567]], "relaxed_in": "r²SCAN+rVV10", "starting_structure": "a calculated one from the Alexandria database"}, "ground_state": {"method": "r²SCAN+rVV10", "program": "our DFT code", "energy_above_hull_meV_per_atom": 20, "magnetic_order": "none"}, "notes_on_the_results": {"notes": ["By Löwdin's projections, Sb1's p orbital along the axis of Vzz holds 1.33 electrons, and the two across it 1.24 each on average; Sb2's p orbital along the axis of Vzz holds 0.97 electrons, and the two across it 1.33 each on average. These counts move charge from anions to cations, so they compare only between sites with like neighbours, and to about 0.03 electron. In our tests such counts followed large changes of a gradient, but not always those of about 10%.", "At Ba1, Ba2 and Pd, a coarser mesh of k-points may change the gradient by up to a quarter, or by 0.04 × 10²¹ V/m² where it is small.", "Where the asymmetry is near 1, Vzz's sign and axis say little."]}, "run_times": {"this_property": ["Our DFT code, r²SCAN+rVV10 single point with electric field gradients, 2 runs (16 atoms): 27 s (192 k-points) and 40 s (450 k-points) on 16 vCPUs (Intel Xeon).", "Our DFT code, r²SCAN+rVV10 single point (16 atoms, 192 k-points): 33 s on 16 vCPUs (AMD EPYC).", "Together these used 27 vCPU-minutes."]}}